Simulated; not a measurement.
{"formula": "CsNa2Fe3(P2O7)2Cl", "space_group": "C2/c", "property": "electric field gradients and quadrupole couplings", "method": {"name": "r²SCAN+U (U = 2.5 eV on Fe)", "program": "dft", "known_error": "In our tests on 74 crystals, none a known magnet or with a U, 83 quadrupole couplings lay typically 10% from the measured ones, but small ones can be far off, and in four salts with nearly degenerate d orbitals Fe's Mössbauer splittings were mostly 1.6 to 3 times too large."}, "notes": ["The gradients are for atoms at rest. Vzz is the tensor's principal value of largest size. A coupling is the size of eQVzz/h, for the isotope's tabulated quadrupole moment Q (Stone, IAEA, INDC(NDS)-0833, 2021). A site's number counts its element's sites in the structure's order.", "The gradients are those of the magnetic state, whose order, uneven filling of the orbitals or slight distortion can give a site a gradient or an asymmetry that the structure's symmetry forbids. Where it makes a site's atoms differ, the largest is given. An NQR line leaves out the hyperfine field of that order, which would split it.", "The remaining notes are on the crystal's structure and ground state.", "In our tests on oxides, the gap in r²SCAN with a U missed measured ones by 0.5 eV on average, and was about as often too wide as too narrow.", "r²SCAN+U can choose the wrong magnetic order, or give one to a crystal that really has none."], "caution": "The crystal's structure or ground state is in some doubt; see the notes after the results.", "structure": {"cell": {"a": 20.914, "b": 5.235, "c": 13.769, "beta": 118.62}, "sites": [["Cs", "4a", 0, 0, 0], ["Na", "8f", 0.221, 0.0349, 0.1517], ["Fe", "4e", 0, 0.5625, 0.25], ["Fe", "8f", 0.1543, 0.0111, 0.8432], ["P", "8f", 0.12, 0.4863, 0.6748], ["P", "8f", 0.1587, 0.4761, 0.4928], ["O", "8f", 0.0416, 0.4966, 0.6519], ["O", "8f", 0.1081, 0.4762, 0.0509], ["O", "8f", 0.119, 0.3714, 0.8859], ["O", "8f", 0.158, 0.1885, 0.4738], ["O", "8f", 0.155, 0.7754, 0.214], ["O", "8f", 0.1685, 0.2979, 0.2457], ["O", "8f", 0.2324, 0.4187, 0.0734], ["Cl", "4e", 0, 0.0375, 0.25]], "relaxed_in": "r²SCAN+U (U = 2.5 eV on Fe)", "starting_structure": "a measured one from the Crystallography Open Database"}, "values": {"sites": {"Cs": {"Vzz_1e21_V_per_m2": 8.97, "asymmetry": 0.33, "isotope": "133Cs", "quadrupole_coupling_size_MHz": 0.744, "highest_NQR_line_MHz": 0.158}, "Na": {"Vzz_1e21_V_per_m2": -0.82, "asymmetry": 0.38, "isotope": "23Na", "quadrupole_coupling_size_MHz": 2.05, "highest_NQR_line_MHz": 1.05}, "Fe1": {"Vzz_1e21_V_per_m2": 9.16, "asymmetry": 0.02}, "Fe2": {"Vzz_1e21_V_per_m2": 16.1, "asymmetry": 0.22}, "P1": {"Vzz_1e21_V_per_m2": 5.8, "asymmetry": 0.15}, "P2": {"Vzz_1e21_V_per_m2": 6.05, "asymmetry": 0.2}, "O1": {"Vzz_1e21_V_per_m2": 9.02, "asymmetry": 0.23, "isotope": "17O", "quadrupole_coupling_size_MHz": 5.58, "highest_NQR_line_MHz": 1.66}, "O2": {"Vzz_1e21_V_per_m2": 13.0, "asymmetry": 0.35, "isotope": "17O", "quadrupole_coupling_size_MHz": 8.05, "highest_NQR_line_MHz": 2.36}, "O3": {"Vzz_1e21_V_per_m2": 8.57, "asymmetry": 0.49, "isotope": "17O", "quadrupole_coupling_size_MHz": 5.3, "highest_NQR_line_MHz": 1.52}, "O4": {"Vzz_1e21_V_per_m2": 8.95, "asymmetry": 0.4, "isotope": "17O", "quadrupole_coupling_size_MHz": 5.54, "highest_NQR_line_MHz": 1.61}, "O5": {"Vzz_1e21_V_per_m2": 8.23, "asymmetry": 0.38, "isotope": "17O", "quadrupole_coupling_size_MHz": 5.09, "highest_NQR_line_MHz": 1.49}, "O6": {"Vzz_1e21_V_per_m2": 8.62, "asymmetry": 0.25, "isotope": "17O", "quadrupole_coupling_size_MHz": 5.33, "highest_NQR_line_MHz": 1.58}, "O7": {"Vzz_1e21_V_per_m2": 9.05, "asymmetry": 0.16, "isotope": "17O", "quadrupole_coupling_size_MHz": 5.6, "highest_NQR_line_MHz": 1.67}, "Cl": {"Vzz_1e21_V_per_m2": -7.62, "asymmetry": 0.21, "Vzz_axis": "at 90° to its shortest bond (to Fe)", "isotope": "35Cl", "quadrupole_coupling_size_MHz": 15.0, "highest_NQR_line_MHz": 7.58}}}, "ground_state": {"method": "r²SCAN+U", "program": "dft", "energy_above_hull_meV_per_atom": 0, "magnetic_order": "antiferromagnetic"}, "notes_on_the_results": {"notes": ["By Löwdin's projections, Cl's p orbital along the axis of Vzz holds 1.89 electrons, and the two across it 1.85 each on average. These counts move charge from anions to cations, so they compare only between sites with like neighbours, and to about 0.03 electron. In our tests an imbalance of under 0.2 electron followed the gradient poorly.", "The remaining notes are on the crystal's structure and ground state.", "The electrons with a U may settle in several states, and this is the lowest that a search found in this cell."]}, "run_times": {"this_property": ["r²SCAN+U single point with electric field gradients (100 atoms, 40 k-points, spin-polarised): 16 min on 32 vCPUs (Intel Xeon).", "r²SCAN+U single point (100 atoms, 40 k-points, spin-polarised): 22 min on 32 vCPUs (Intel Xeon).", "Together these used 20 vCPU-hours."]}}